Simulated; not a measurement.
{"formula": "MnRu2Ir5", "space_group": "I4/mmm", "property": "magnetocrystalline anisotropy and orbital moments", "method": {"name": "r²SCAN with spin–orbit coupling, in the projected form, by second variation, summed by tetrahedra", "program": "dft", "known_error": "On 20 ferromagnetic metals in our tests, given their measured structures and orders, it had the measured easy direction for 16 and the anisotropy constant within a factor of two for 10, but another order can reverse its sign. r²SCAN has no unique form for spins that can tilt. On 60 random magnets with small cells, in the DFT code but with smearing, older PAW data and coarser k-meshes, the spin–orbit part in its multicollinear form, which we trust less, differed from the projected form's by a median of 21%, and had the other sign for 6. In the projected form, second variation came within 10% of self-consistent runs for 56 of the 58 of those that had both."}, "notes": ["With so heavy an element, second variation can be a third off a self-consistent result.", "The anisotropy is for 0 K, and includes the dipolar energy. We haven't tested the orbital moments against measurements.", "An element's sites are numbered as they come in the structure.", "The remaining notes are on the crystal's structure and ground state.", "r²SCAN can give a metal moments that are too large, or that the real one lacks, and can choose the wrong order."], "values": {"anisotropy_constant_MJ_per_m3": -6.42, "anisotropy_energy_meV_per_magnetic_atom": -4.5, "easy_plane_at_right_angles_to": "c", "direction_is_clear_of_the_k_point_error": true, "field_that_turns_it_out_of_the_plane_T": 59, "spin_magnetisation_T": 0.27, "orbital_moments_μB": {"spins along c": {"Mn": 0.074, "Ru": -0.006, "Ir1": 0.108, "Ir2": 0.02}, "spins along a": {"Mn": 0.085, "Ru": -0.012, "Ir1": 0.081, "Ir2": 0.035}}}, "structure": {"cell": {"a": 3.808, "c": 15.34}, "sites": [["Mn", "2a", 0, 0, 0], ["Ru", "4e", 0, 0, 0.2491], ["Ir", "2b", 0, 0, 0.5], ["Ir", "8g", 0, 0.5, 0.127]], "relaxed_in": "r²SCAN", "starting_structure": "a calculated one from the Alexandria database"}, "ground_state": {"method": "r²SCAN", "program": "dft", "energy_above_hull_meV_per_atom": 14, "magnetic_order": "ferromagnetic"}, "notes_on_the_results": {"notes": ["Spin–orbit coupling is added to the collinear state by second variation. In r²SCAN the spin moments within atomic spheres are Mn 3.49, Ru −0.18, Ir1 −0.13, Ir2 −0.08 μB.", "The spins lie in the plane at right angles to c. Along c they cost 4.46 meV per magnetic atom more, so K = −6.42 MJ/m³, to within about 0.16 from the k-points and how they are summed.", "In meV per magnetic atom, the energy along a less that along c is made of −4.31 from spin–orbit coupling in second variation with smearing, −0.10 from removing the smearing and −0.04 from the dipolar fields between the atoms (without a sample's shape). Half the change in each element's spin–orbit energy is Mn +0.05, Ru +0.50, Ir −4.01. That splits what two elements cause together equally between them, and would add up to the first part if second order were exact.", "Orbital moments are means over a site's atoms, projected on orthogonalised (Löwdin) atomic orbitals, in second variation, and positive where parallel to the atom's spin.", "As a magnet it has no easy axis, and so no magnetic hardness.", "The dipolar part is summed over the spin density of the run without spin–orbit coupling. It leaves out each atom's field on itself, taking an atom to be all the points that lie nearest to it. With touching spheres as the atoms, it would be −0.05 meV per magnetic atom, in place of −0.04.", "In its projected form, r²SCAN sees the spin density only along the direction that is being tested, so a tilt of the spins away from that direction has no exchange field.", "The finest k-mesh has 4,096 points. The directions' energies are summed on it by tetrahedra, which have no smearing but converge more slowly with the k-mesh. The density, the spin and orbital moments and the elements' shares have a Gaussian smearing of 0.1 eV. The PAW data and the cutoff, of 627 eV, are the defaults of the DFT code."]}, "run_times": {"this_property": ["r²SCAN single point (8 atoms, 512 k-points, spin-polarised): 19 s on 4 vCPUs (Intel Xeon).", "NumPy and SciPy, dipolar sum over the spin density: 4 s on 4 vCPUs (Intel Xeon).", "r²SCAN single point with force-theorem magnetic anisotropy, continued from the converged state, 2 runs (8 atoms, 512 k-points, spin-polarised): 60 s and 3.2 min (4,096-point k-mesh for the non-self-consistent bands) on 4 vCPUs (Intel Xeon).", "Together these used 18 vCPU-minutes."]}}